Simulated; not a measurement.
{"material": "amorphous SiO₂/largely crystalline HfO₂ with an oxide layer of Sc, at 3.6×10¹⁴ cations/cm²", "family": "thinner and thicker dipole layers between amorphous silica and largely crystalline hafnia", "design": {"dopant": "Sc", "codopant": null, "share": 50, "cations": 4}, "added_cations_1e14_per_cm2": {"Sc": 3.63}, "method": "Learned potentials made this structure. NEP89 quenched the two films, and PET-MAD relaxed them, and then, with every mass set to 25 u, melted the middle of the stack at 5000 K, held it at 3200 K for 4.5 ps, cooled it to 1400 K in 9 ps and then to 100 K, and relaxed it. r²SCAN at 500 eV (PAW, Γ point, dipole correction) then relaxed it for up to 12 steps, towards 0.12 eV/Å. Atoms tagged 0 stayed where the potentials put them, and those tagged 2 moved as one body. The undoped stacks' and crystalline oxides' values were calculated beforehand in the DFT code, with the same PAW files. A threshold shift is the vacuum step of a blank, which is the same stack with a layer of HfO₂, less this stack's. The blank's layer has as many cations as this one. What HSE06 adds to the blank is taken from a blank with eight. No cell was tested for whether bonds still join the silica to the hafnia.", "check_against_measurements": "At this dose the method failed its check. With La, Al and Y, mean shifts from the blank were 0.165 V off, where predicting no shift gives 0.166, though the three came out in the measured order. From the stack with no layer, which wasn't the check's zero, they were 0.05 V off. The measured values were interpolated or scaled from other doses, and the other elements and quantities are unchecked at this one. Measured with Sc alone, in other stacks: −0.05 V for a whole film of its oxide, with fixed charge taken out (Adachi et al., ECS Transactions 11(4), 157, 2007).", "limits": "There is no silicon channel, gate metal or fixed charge, and the layer was put at the interface by hand. The potentials have no explicit long-range electrostatics. PET-MAD's energies favour large dipoles more than r²SCAN's do, so it probably exaggerates differences between layers. The slab's free faces can set its gap. The melt's height is fixed by an assumed volume for each oxide, which the added thickness mostly repeats.", "note": "This is one small glass. Its step scatters from glass to glass by 0.6 to 1.2 V, depending on the layer, so only the mean of many is a prediction. A state's shares are as the DFT code divides it among the atoms, and another division would give other shares.", "zero_of_the_shifts": "The blank only adds HfO₂ to HfO₂, which should shift nothing, yet its vacuum step lies 0.21 ± 0.05 V from that of the stack with no layer, for an unknown cause. So the zero of these shifts is unsure by about that much, and those from the blank were mostly more negative than the measured ones. This layer's mean shift is negative from the blank and positive from the stack with no layer, so the calculation doesn't show which way it moves a threshold.", "threshold_shift_of_all_cells_V": {"mean": -0.007, "standard_error": 0.067, "cells": 128, "mean_from_the_stack_with_no_layer": 0.206}, "r2SCAN": {"vacuum_step_hafnia_less_silica_eV": -1.768, "slab_gap_eV": 3.983, "highest_filled_state_shares": {"Si": 0.0, "O": 0.92, "Hf": 0.05, "Sc": 0.02}, "lowest_empty_state_shares": {"Si": 0.0, "O": 0.39, "Hf": 0.61, "Sc": 0.0}, "threshold_shift_V": 0.21, "largest_force_left_eV_per_angstrom": 0.036, "dopants": {"Sc": {"effective_coordination_number": 4.73, "oxygen_bond_angstrom": 2.066, "share_of_its_oxygens_on_Si": 0.5, "share_of_its_oxygens_on_Hf": 0.67}}, "Si_O_Si_bridges": 41, "oxygens_on_one_Si": 14, "O_O_bonds": 0}, "structure_from_the_learned_potentials": {"cell_angstrom": [10.5, 10.5, 28.0], "elements": "Si O Si O Si O Si Si O O O Si O Si O O O Si O O O O Si O Si O O O O Si O O O O O O Si Si Si Si Si O O O O O Si O O O O O O O O O Si O O O Si Si O O O Si O Si O O Si Si O O Hf Hf O O Hf O Hf O O O O Hf Hf O Hf O Hf O O Hf O O O O O Hf O Hf O O O O Hf O O O O Hf O O Hf O O Hf Hf O O Hf O Hf Hf O Hf O O O Hf O O O Hf O O O O O O Hf Hf O Sc O O O O Sc Sc Sc O O", "tags": "0101000011111101111111011001100100101110100001111000001000010100110100101212211221211221122211122111212111112212111122111222121212212212221212221111111111", "positions_angstrom": [[3.743, 9.258, 7.595], [5.576, 3.441, 11.008], [0.996, 9.025, 6.753], [0.782, 10.235, 13.292], [5.669, 6.847, 7.761], [3.729, 0.395, 7.808], [1.188, 6.043, 6.434], [9.689, 3.949, 6.202], [8.419, 9.766, 12.951], [2.371, 8.303, 13.709], [6.04, 6.202, 17.716], [8.714, 1.6, 9.638], [1.786, 6.774, 10.279], [1.836, 5.172, 10.74], [6.398, 7.084, 9.186], [2.276, 4.824, 17.036], [2.437, 2.558, 13.768], [5.262, 4.802, 17.564], [0.443, 4.54, 10.106], [9.054, 0.622, 10.875], [4.775, 4.668, 16.07], [3.411, 2.053, 11.245], [3.985, 4.706, 6.555], [9.598, 4.68, 12.523], [3.603, 1.848, 12.85], [5.349, 4.508, 5.629], [6.988, 3.467, 7.463], [8.585, 3.08, 10.456], [10.354, 7.874, 12.627], [10.188, 5.199, 8.868], [9.614, 4.097, 7.83], [9.182, 1.877, 13.302], [8.946, 6.193, 9.152], [3.477, 3.138, 6.793], [1.747, 4.682, 12.253], [4.702, 2.614, 8.875], [6.143, 2.716, 12.328], [8.693, 8.235, 12.516], [4.151, 3.177, 10.278], [4.295, 1.884, 7.491], [8.328, 4.227, 11.644], [2.595, 9.152, 6.445], [4.532, 5.652, 7.805], [8.241, 4.316, 5.497], [0.747, 9.041, 8.364], [3.168, 4.445, 10.079], [1.21, 8.821, 12.634], [8.174, 7.974, 10.985], [8.135, 7.191, 13.578], [8.18, 1.117, 6.459], [0.695, 7.567, 6.086], [9.844, 1.242, 8.468], [0.072, 10.287, 6.265], [0.232, 5.026, 5.616], [1.572, 9.119, 11.061], [2.716, 5.594, 6.03], [6.854, 4.629, 6.311], [5.634, 1.477, 6.678], [7.288, 1.22, 8.869], [4.9, 2.693, 13.349], [9.772, 1.103, 6.817], [8.426, 0.769, 12.375], [5.046, 8.304, 7.258], [3.22, 8.6, 8.988], [7.468, 5.442, 11.032], [7.716, 6.712, 10.071], [6.85, 6.189, 6.821], [1.754, 8.327, 9.64], [0.929, 5.877, 8.045], [10.278, 2.436, 6.018], [3.396, 7.419, 14.714], [7.044, 1.832, 7.373], [4.858, 8.069, 14.861], [2.885, 3.047, 20.49], [1.957, 0.427, 14.669], [1.636, 6.539, 22.077], [5.74, 4.794, 22.501], [6.81, 1.056, 18.221], [2.894, 10.041, 18.266], [0.49, 4.79, 22.503], [1.637, 3.042, 22.077], [4.058, 1.414, 18.842], [8.135, 3.041, 20.491], [7.307, 3.7, 12.872], [8.854, 2.349, 16.668], [9.548, 8.29, 20.973], [6.887, 3.042, 22.077], [4.077, 8.237, 18.775], [2.538, 2.95, 18.301], [0.492, 8.29, 22.497], [4.299, 8.294, 20.972], [5.414, 10.043, 20.687], [4.058, 4.813, 18.747], [3.01, 4.229, 15.188], [0.644, 6.333, 18.089], [0.492, 1.292, 22.5], [8.134, 6.545, 20.49], [9.314, 1.267, 18.91], [0.948, 4.466, 14.895], [5.27, 1.534, 16.943], [2.933, 4.795, 22.449], [7.907, 6.728, 18.347], [0.162, 6.538, 20.687], [3.39, 2.425, 16.51], [1.579, 10.026, 16.44], [1.575, 8.495, 18.47], [8.091, 10.017, 18.399], [9.258, 8.278, 18.898], [0.165, 3.042, 20.686], [2.883, 10.041, 20.489], [6.141, 3.479, 17.895], [9.549, 4.79, 20.974], [3.108, 7.41, 16.412], [8.812, 4.761, 18.569], [0.075, 1.228, 17.093], [9.465, 9.956, 16.918], [8.184, 1.295, 22.448], [1.636, 10.04, 22.074], [0.091, 8.16, 17.05], [1.59, 1.126, 18.479], [4.44, 10.175, 16.861], [9.55, 1.292, 20.973], [5.741, 1.292, 22.502], [6.885, 6.543, 22.076], [8.017, 2.849, 18.384], [2.934, 8.292, 22.447], [2.61, 6.678, 18.265], [2.933, 1.294, 22.442], [6.899, 8.561, 17.809], [8.181, 4.793, 22.445], [4.299, 4.793, 20.973], [8.982, 6.794, 16.773], [8.184, 8.292, 22.449], [8.133, 10.044, 20.491], [0.024, 4.945, 16.747], [5.413, 3.042, 20.688], [2.884, 6.542, 20.49], [5.742, 8.295, 22.5], [0.563, 3.226, 17.753], [0.16, 10.041, 20.687], [6.446, 1.945, 15.462], [4.301, 1.292, 20.971], [6.887, 10.042, 22.078], [5.413, 6.544, 20.686], [8.1, 2.839, 14.854], [8.976, 4.605, 15.316], [0.472, 7.026, 15.461], [0.599, 1.738, 15.255], [6.851, 1.267, 12.181], [5.139, 8.214, 16.807], [0.544, 3.394, 13.303], [9.664, 6.154, 14.166], [3.317, 5.9, 14.22], [3.586, 0.376, 13.444]]}, "structure_after_r2SCAN": {"cell_angstrom": [10.5, 10.5, 28.0], "elements": "Si O Si O Si O Si Si O O O Si O Si O O O Si O O O O Si O Si O O O O Si O O O O O O Si Si Si Si Si O O O O O Si O O O O O O O O O Si O O O Si Si O O O Si O Si O O Si Si O O Hf Hf O O Hf O Hf O O O O Hf Hf O Hf O Hf O O Hf O O O O O Hf O Hf O O O O Hf O O O O Hf O O Hf O O Hf Hf O O Hf O Hf Hf O Hf O O O Hf O O O Hf O O O O O O Hf Hf O Sc O O O O Sc Sc Sc O O", "tags": "0101000011111101111111011001100100101110100001111000001000010100110100101212211221211221122211122111212111112212111122111222121212212212221212221111111111", "positions_angstrom": [[3.743, 9.258, 7.595], [5.504, 3.527, 10.973], [0.996, 9.025, 6.753], [0.694, 10.332, 13.171], [5.669, 6.847, 7.761], [3.729, 0.395, 7.808], [1.188, 6.043, 6.434], [9.689, 3.949, 6.202], [8.271, 9.798, 12.931], [2.227, 8.382, 13.66], [5.858, 6.179, 17.554], [8.703, 1.604, 9.623], [1.748, 6.782, 10.292], [1.803, 5.169, 10.737], [6.398, 7.084, 9.186], [2.102, 4.82, 16.888], [2.314, 2.513, 13.658], [5.078, 4.784, 17.4], [0.423, 4.524, 10.099], [9.003, 0.628, 10.866], [4.588, 4.64, 15.909], [3.362, 2.064, 11.162], [3.985, 4.706, 6.555], [9.526, 4.675, 12.466], [3.518, 1.846, 12.763], [5.349, 4.508, 5.629], [6.988, 3.467, 7.463], [8.547, 3.089, 10.42], [10.245, 7.956, 12.567], [10.188, 5.199, 8.868], [9.614, 4.097, 7.83], [9.061, 1.904, 13.245], [8.946, 6.193, 9.152], [3.477, 3.138, 6.793], [1.704, 4.611, 12.225], [4.702, 2.614, 8.875], [6.04, 2.763, 12.274], [8.59, 8.283, 12.463], [4.1, 3.214, 10.233], [4.295, 1.884, 7.491], [8.257, 4.232, 11.591], [2.595, 9.152, 6.445], [4.532, 5.652, 7.805], [8.241, 4.316, 5.497], [0.747, 9.041, 8.364], [3.118, 4.473, 10.022], [1.097, 8.892, 12.559], [8.133, 8.029, 10.92], [8.018, 7.211, 13.479], [8.18, 1.117, 6.459], [0.695, 7.567, 6.086], [9.844, 1.242, 8.468], [0.072, 10.287, 6.265], [0.232, 5.026, 5.616], [1.524, 9.153, 11.008], [2.716, 5.594, 6.03], [6.854, 4.629, 6.311], [5.634, 1.477, 6.678], [7.288, 1.22, 8.869], [4.777, 2.743, 13.272], [9.772, 1.103, 6.817], [8.308, 0.789, 12.331], [5.046, 8.304, 7.258], [3.22, 8.6, 8.988], [7.427, 5.47, 11.008], [7.712, 6.73, 10.053], [6.85, 6.189, 6.821], [1.744, 8.326, 9.624], [0.929, 5.877, 8.045], [10.278, 2.436, 6.018], [3.246, 7.435, 14.596], [7.044, 1.832, 7.373], [4.726, 8.043, 14.718], [2.661, 3.026, 20.322], [1.884, 0.438, 14.586], [1.412, 6.518, 21.909], [5.515, 4.772, 22.332], [6.622, 1.035, 18.035], [2.696, 10.016, 18.102], [0.266, 4.769, 22.335], [1.413, 3.02, 21.909], [3.871, 1.395, 18.672], [7.91, 3.02, 20.323], [7.217, 3.73, 12.817], [8.7, 2.344, 16.527], [9.324, 8.268, 20.804], [6.662, 3.02, 21.909], [3.89, 8.227, 18.619], [2.362, 2.925, 18.137], [0.268, 8.269, 22.329], [4.075, 8.272, 20.804], [5.189, 10.022, 20.519], [3.884, 4.787, 18.585], [2.828, 4.246, 15.016], [0.454, 6.321, 17.949], [0.268, 1.271, 22.332], [7.909, 6.523, 20.322], [9.117, 1.245, 18.747], [0.761, 4.421, 14.784], [5.082, 1.512, 16.773], [2.708, 4.774, 22.281], [7.724, 6.711, 18.168], [-0.062, 6.517, 20.519], [3.197, 2.396, 16.334], [1.391, 10.009, 16.32], [1.389, 8.469, 18.33], [7.899, 9.999, 18.233], [9.066, 8.263, 18.734], [-0.06, 3.021, 20.518], [2.659, 10.02, 20.321], [5.958, 3.462, 17.728], [9.325, 4.768, 20.806], [2.962, 7.418, 16.281], [8.64, 4.741, 18.414], [-0.099, 1.199, 16.942], [9.271, 9.943, 16.755], [7.959, 1.274, 22.28], [1.411, 10.019, 21.906], [-0.092, 8.151, 16.911], [1.405, 1.104, 18.336], [4.232, 10.165, 16.676], [9.325, 1.271, 20.805], [5.517, 1.27, 22.334], [6.661, 6.521, 21.908], [7.822, 2.829, 18.223], [2.71, 8.27, 22.279], [2.421, 6.656, 18.117], [2.709, 1.272, 22.274], [6.714, 8.541, 17.662], [7.956, 4.772, 22.277], [4.075, 4.772, 20.805], [8.793, 6.804, 16.606], [7.96, 8.271, 22.281], [7.909, 10.022, 20.323], [-0.156, 4.906, 16.636], [5.189, 3.021, 20.52], [2.66, 6.521, 20.322], [5.518, 8.273, 22.332], [0.398, 3.197, 17.621], [-0.064, 10.02, 20.519], [6.285, 1.922, 15.319], [4.077, 1.27, 20.803], [6.663, 10.021, 21.91], [5.188, 6.523, 20.518], [7.93, 2.864, 14.756], [8.789, 4.622, 15.231], [0.334, 7.007, 15.344], [0.482, 1.728, 15.132], [6.746, 1.313, 12.112], [4.973, 8.213, 16.66], [0.403, 3.317, 13.216], [9.521, 6.142, 14.077], [3.119, 5.932, 14.082], [3.528, 0.379, 13.366]]}, "run_times": ["melt and quench of 2 cells with the learned potential PET-MAD, 64 runs (154 atoms): 1,883 to 4,346 s each on 4 vCPUs (AMD EPYC, Intel Xeon).", "r²SCAN relaxation, 128 runs (154 atoms): 101 to 874 s each on 16 vCPUs (AMD EPYC, Intel Xeon).", "HSE06 single point, 4 runs (154 atoms): 328 to 434 s each on 16 vCPUs (AMD EPYC)."]}